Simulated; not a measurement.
{"formula": "CdZnSn2As4", "space_group": "I-4", "property": "Seebeck coefficient against doping and temperature", "of": {"carriers": "electrons"}, "method": {"name": "Boltzmann equation at a constant relaxation time, on r²SCAN's bands with spin–orbit coupling and without rVV10", "program": "The DFT code and BoltzTraP2 26.3.1", "known_error": "In our tests on six undoped semimetals at 300 K, it had the wrong sign in four, and missed the measured coefficients by 9 to 177 μV/K. In later tests with the DFT code on ScAs and WSi₂, whose bands overlap by over 1 eV, it had the right signs, and missed their small coefficients by up to 7 μV/K. In our tests on 18 doped crystals with gaps under 1 eV in r²SCAN, it missed 76 measured coefficients by 24 μV/K in the median, and nine in ten by under 100."}, "notes": ["BoltzTraP2 interpolated the bands from 201 k-points that symmetry leaves distinct, and misses further points near the edges by about 2 meV.", "The undoped values hang on the gap, and the coefficient above all on the assumption that electrons and holes have the same relaxation time.", "Each mass is that of one parabolic band with as many electrons and the same conductivity or Seebeck coefficient. Those are of the electrons alone, and count the undoped crystal's own among them.", "The values without an axis are for grains of all orientations side by side.", "While one sign of carrier conducts, the coefficient depends on how the relaxation time changes with energy, and not on its length. The second set of values has scattering in proportion to the density of states, which in doped crystals missed measurements by more, nearly always falling short, and sometimes had the wrong sign.", "Doping only moves the Fermi level in the static crystal's bands, which is crude at 10²¹ per cm³. Phonon drag and polarons are left out, and whether the crystal can be so doped or so heated isn't calculated.", "The remaining notes are on the crystal's structure and ground state.", "The ground state's two gaps alone don't show whether spin–orbit coupling has inverted the bands."], "caution": "Some of these results are doubtful; see the notes after them.", "structure": {"cell": {"a": 5.968, "c": 11.874}, "sites": [["Cd", "2a", 0, 0, 0], ["Zn", "2c", 0, 0.5, 0.25], ["Sn", "2b", 0, 0, 0.5], ["Sn", "2d", 0, 0.5, 0.75], ["As", "8g", 0.2376, 0.26, 0.3698]], "relaxed_in": "r²SCAN+rVV10", "starting_structure": "a calculated one from the Open Quantum Materials Database"}, "values": {"net_doping_per_cm3": [1e+18, 1e+19, 1e+20, 1e+21], "seebeck_coefficient_microvolt_per_K": {"300 K": [-68, -35, null, null], "600 K": [-99, -70, null, null], "900 K": [-81, -103, null, null]}, "seebeck_coefficient_with_scattering_by_density_of_states_microvolt_per_K": {"300 K": [3, 1, null, null], "600 K": [-19, 4, null, null], "900 K": [-21, 2, null, null]}, "seebeck_coefficient_by_axis_microvolt_per_K": {"a": {"300 K": [-68, -36, null, null], "600 K": [-100, -70, null, null], "900 K": [-82, -104, null, null]}, "c": {"300 K": [-68, -35, null, null], "600 K": [-98, -69, null, null], "900 K": [-77, -100, null, null]}}, "conductivity_over_relaxation_time_1e18_per_ohm_m_s": {"300 K": [0.74, 3.4, null, null], "600 K": [0.89, 3.3, null, null], "900 K": [1.6, 3.1, null, null]}, "conductivity_over_relaxation_time_by_axis_1e18_per_ohm_m_s": {"a": {"300 K": [0.75, 3.5, null, null], "600 K": [0.91, 3.3, null, null], "900 K": [1.6, 3.2, null, null]}, "c": {"300 K": [0.72, 3.3, null, null], "600 K": [0.87, 3.2, null, null], "900 K": [1.6, 3.0, null, null]}}, "undoped_seebeck_coefficient_microvolt_per_K": {"300 K": -113, "600 K": -82, "900 K": -69}, "undoped_seebeck_coefficient_with_scattering_by_density_of_states_microvolt_per_K": {"300 K": -87, "600 K": -36, "900 K": -26}, "undoped_seebeck_coefficient_by_axis_microvolt_per_K": {"a": {"300 K": -113, "600 K": -83, "900 K": -70}, "c": {"300 K": -111, "600 K": -79, "900 K": -65}}, "undoped_conductivity_over_relaxation_time_1e18_per_ohm_m_s": {"300 K": 0.17, "600 K": 0.69, "900 K": 1.5}, "undoped_conductivity_over_relaxation_time_by_axis_1e18_per_ohm_m_s": {"a": {"300 K": 0.17, "600 K": 0.7, "900 K": 1.5}, "c": {"300 K": 0.17, "600 K": 0.68, "900 K": 1.5}}, "undoped_carriers_of_each_sign_per_cm3": {"300 K": 1.3e+17, "600 K": 1e+18, "900 K": 3.2e+18}, "fermi_level_above_the_conduction_band_bottom_eV": {"300 K": [0.15, 0.38, null, null], "600 K": [0.15, 0.37, null, null], "900 K": [0.2, 0.34, null, null]}, "conductivity_mass_in_electron_masses": {"300 K": [0.038, 0.082, null, null], "600 K": [0.049, 0.086, null, null], "900 K": [0.071, 0.096, null, null]}, "seebeck_mass_in_electron_masses": {"300 K": [0.023, 0.055, null, null], "600 K": [0.031, 0.056, null, null], "900 K": [0.046, 0.064, null, null]}, "highest_power_factor_over_relaxation_time_1e10_W_per_m_K2_s": {"300 K": 0.43, "600 K": 1.8, "900 K": 5.4}, "doping_at_that_power_factor_per_cm3": {"300 K": 1e+19, "600 K": 2e+19, "900 K": 3e+19}, "seebeck_coefficient_at_that_power_factor_microvolt_per_K": {"300 K": -36, "600 K": -56, "900 K": -93}, "with_a_coefficient_of_at_least_100_microvolt_per_K": {"highest_power_factor_over_relaxation_time_1e10_W_per_m_K2_s": {"300 K": 0.37, "600 K": 1.1, "900 K": 3.6}, "doping_at_that_power_factor_per_cm3": {"300 K": 3e+17, "600 K": 2e+18, "900 K": 1e+19}, "seebeck_coefficient_at_that_power_factor_microvolt_per_K": {"300 K": -103, "600 K": -100, "900 K": -100}}, "gap_of_these_bands_eV": 0.08}, "ground_state": {"method": "r²SCAN+rVV10", "program": "dft", "energy_above_hull_meV_per_atom": 6, "magnetic_order": "none"}, "notes_on_the_results": {"notes": ["The undoped crystal's own electrons and holes change the coefficient by 10 μV/K or more up to 10¹⁸ per cm³ at 600 K and up to 10¹⁸ at 900 K, and the second set's often at heavier doping and lower temperature too. Those values hang on the gap, and on giving electrons and holes the same relaxation time. r²SCAN usually makes a gap too narrow. HSE06 gives these bands a gap of 0.45 eV.", "The bands have a gap of 0.08 eV, against a gap of 0.17 eV without spin–orbit coupling. A narrow gap or an overlap can change much with the method, and these results with it.", "Within 0.3 eV of their bottom, the conduction bands have minima at Γ (one valley).", "A null Seebeck coefficient at one doping is where the Fermi level would lie over 0.5 eV beyond the gap, which wasn't calculated.", "The highest power factor is sought among the dopings of 10¹⁷ to 10²¹ per cm³ that give the coefficient the carriers' own sign, and leave the Fermi level within 0.5 eV of the gap. At 600 and 900 K it is still rising at one of those limits. At 300, 600 and 900 K its coefficient is under 100 μV/K in size, so the carriers' own conduction of heat would leave a poor thermoelectric.", "The remaining notes are on the crystal's structure and ground state.", "In r²SCAN+rVV10, a gap as narrow as this crystal's is often half the real one, or less."]}, "run_times": {"this_property": ["r²SCAN single point, 2 runs (8 atoms): 10 s (200 k-points) and 11 s (4×4×4 k-mesh) on 4 vCPUs (AMD EPYC).", "r²SCAN single point with band energies, 3 runs (8 atoms, 128 k-points): from 14 s (bands at 3 k-points) to 27 s (bands at 97 k-points) on 4 vCPUs (AMD EPYC), summing to 56 s.", "r²SCAN+SOC single point with band energies, 4 runs (8 atoms, 5×5×5 k-mesh): from 12 s (bands at 3 k-points) to 39 s (bands at 83 k-points) on 16 vCPUs (AMD EPYC), summing to 1.7 min.", "BoltzTraP2, band interpolation and Boltzmann transport (8 atoms, 10 bands, 201 irreducible k-points): 9 s on 4 vCPUs (AMD EPYC).", "BoltzTraP2, band interpolation and search for valleys (8 atoms, 10 bands, 201 irreducible k-points): 9 s on 4 vCPUs (AMD EPYC).", "Together these used 34 vCPU-minutes."]}}